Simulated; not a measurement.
{"formula": "Gd3Ga5O12", "space_group": "Ia-3d", "property": "Raman spectrum", "method": {"name": "harmonic modes at Γ, from force constants by displacements in r²SCAN", "program": "The DFT code, with our own scripts for the modes and their symmetries", "known_error": "In our tests on 11 magnets with a gap, ten of them with a U, half of 62 measured Raman lines were met within 1.2%, and nine in ten within 3.8%."}, "notes": ["Only a few kinds of bond are examined in naming a mode's motion, so it may also stretch others.", "The magnetic order has less symmetry than the atoms, and the modes are averaged over its domains, so any splitting that it causes is left out.", "Scattering by magnons is left out.", "The remaining notes are on the crystal's structure and ground state.", "The gap in r²SCAN is typically 20 to 30% too narrow, by our tests.", "r²SCAN can choose the wrong magnetic order, or give one to a crystal that really has none."], "caution": "The crystal's structure or ground state is in some doubt; see the notes after the results.", "structure": {"cell": {"a": 12.376}, "sites": [["Gd", "24c", 0.125, 0, 0.25], ["Ga", "16a", 0, 0, 0], ["Ga", "24d", 0.375, 0, 0.25], ["O", "96h", 0.0286, 0.0539, 0.6493]], "relaxed_in": "r²SCAN", "starting_structure": "a measured one from the Crystallography Open Database"}, "values": {"lines_allowed_by_symmetry": 25, "strongest_line_cm-1": null, "strongest_line_percent_of_area": null, "strongest_line_efficiency_1e-9_per_cm_per_sr": null, "total_efficiency_1e-9_per_cm_per_sr": null, "lines": [{"frequency_cm-1": 101, "symmetry": "T2g", "kinetic_energy_and_motion": "Gd 88%"}, {"frequency_cm-1": 110, "symmetry": "Eg", "kinetic_energy_and_motion": "Gd 69%, Ga 22%"}, {"frequency_cm-1": 153, "symmetry": "T2g", "kinetic_energy_and_motion": "Gd 83%"}, {"frequency_cm-1": 167, "symmetry": "T2g", "kinetic_energy_and_motion": "Ga 59%, O 24%, Gd 17%"}, {"frequency_cm-1": 178, "symmetry": "T2g", "kinetic_energy_and_motion": "Ga 72%, O 23%"}, {"frequency_cm-1": 236, "symmetry": "T2g", "kinetic_energy_and_motion": "Ga 57%, O 40%"}, {"frequency_cm-1": 255, "symmetry": "Eg", "kinetic_energy_and_motion": "Ga 45%, Gd 28%, O 26%"}, {"frequency_cm-1": 269, "symmetry": "T2g", "kinetic_energy_and_motion": "O 77%, Ga 20%"}, {"frequency_cm-1": 296, "symmetry": "Eg", "kinetic_energy_and_motion": "O 100%"}, {"frequency_cm-1": 346, "symmetry": "T2g", "kinetic_energy_and_motion": "O 84%, Ga 16%"}, {"frequency_cm-1": 348, "symmetry": "A1g", "kinetic_energy_and_motion": "O 100%"}, {"frequency_cm-1": 349, "symmetry": "Eg", "kinetic_energy_and_motion": "O 96%"}, {"frequency_cm-1": 376, "symmetry": "T2g", "kinetic_energy_and_motion": "O 96%"}, {"frequency_cm-1": 405, "symmetry": "T2g", "kinetic_energy_and_motion": "O 95%"}, {"frequency_cm-1": 411, "symmetry": "Eg", "kinetic_energy_and_motion": "O 84%, Ga 16%"}, {"frequency_cm-1": 480, "symmetry": "Eg", "kinetic_energy_and_motion": "O 99%"}, {"frequency_cm-1": 486, "symmetry": "T2g", "kinetic_energy_and_motion": "O 98%"}, {"frequency_cm-1": 503, "symmetry": "T2g", "kinetic_energy_and_motion": "O 89%; stretches Ga–O"}, {"frequency_cm-1": 522, "symmetry": "A1g", "kinetic_energy_and_motion": "O 100%"}, {"frequency_cm-1": 582, "symmetry": "T2g", "kinetic_energy_and_motion": "O 89%; stretches Ga–O"}, {"frequency_cm-1": 596, "symmetry": "T2g", "kinetic_energy_and_motion": "O 89%; stretches Ga–O"}, {"frequency_cm-1": 623, "symmetry": "Eg", "kinetic_energy_and_motion": "O 86%; stretches Ga–O"}, {"frequency_cm-1": 674, "symmetry": "Eg", "kinetic_energy_and_motion": "O 100%; stretches Ga–O"}, {"frequency_cm-1": 733, "symmetry": "T2g", "kinetic_energy_and_motion": "O 90%; stretches Ga–O"}, {"frequency_cm-1": 734, "symmetry": "A1g", "kinetic_energy_and_motion": "O 100%; stretches Ga–O"}], "optical_modes_by_where_symmetry_allows_them": {"Raman": "3A1g + 8Eg + 14T2g", "infrared": "17T1u", "neither Raman nor infrared": "5A1u + 5A2g + 5A2u + 10Eu + 14T1g + 16T2u"}}, "ground_state": {"method": "r²SCAN", "program": "dft", "energy_above_hull_meV_per_atom": 0, "magnetic_order": "antiferromagnetic", "kind_of_order_is_decided_in_this_method": false}, "notes_on_the_results": {"notes": ["The lines' areas aren't calculated. They are calculated only for cells of up to 600 valence electrons, semicore shells included, and this one has 764.", "A separate calculation of its harmonic spectrum, by frozen waves, found no imaginary mode at its own wavevectors.", "The remaining notes are on the crystal's structure and ground state.", "The magnetic order is undecided, since the lowest states are too close to rank with confidence.", "The gap depends on the order: in r²SCAN and on the same k-points, another state, with a net moment of 7.0 μB per formula unit, has a gap that is 0.07 eV narrower."]}, "run_times": {"this_property": ["r²SCAN finite-difference Γ-point phonons with their ground state (80 atoms, 3×3×3 k-mesh, spin-polarised): 24 min on one H100 GPU."]}}